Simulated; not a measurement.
{"formula": "MgMo2O2(PO4)2", "space_group": "P1", "property": "dielectric response", "method": {"name": "r²SCAN+U (U = 2.7 eV on Mo) finite displacements for the vibrations and the Born charges, by forces and Berry phases, and HSE06 perturbation theory for the electronic permittivity, at 0 K, in its magnetic order", "program": "dft", "known_error": "In our tests of this method on magnetic insulators in which HSE06 gave a value, most of them with a U, the electronic permittivity was typically 5% from the measured one (12 crystals, whose mean errors reached 10%), and the static one typically 7% (15, many measured at room temperature, whose mean errors reached 21%), but no tested crystal had a moment on a 4d or 5d metal."}, "notes": ["The indices and the reflectance, at normal incidence, hold well below the gap and above the vibrations, and the polarisability is by Clausius and Mossotti's relation. A single permittivity is a mean over directions, and the single index and the reflectance follow from the mean electronic permittivity. The principal indices are listed lowest first, and the birefringence is their spread.", "Tensors have x along a and y in the plane of a and b, and a Born tensor is that of the atom at its site's listed position, with a row for each direction of the field. An element's sites are numbered in the structure's order.", "The listed frequencies are harmonic, at Γ and transverse, with each degenerate set given once. Stability away from Γ wasn't calculated.", "The static permittivity is for a cell that keeps its shape, so it leaves out any part from a piezoelectric strain.", "The remaining notes are on the crystal's structure and ground state.", "The gap in r²SCAN+U may be too narrow, but a U on Mo or W can also open a gap in a crystal that is really a metal.", "r²SCAN+U can choose the wrong magnetic order, or give one to a crystal that really has none."], "caution": "Some of these results are doubtful; see the notes after them.", "values": {"static_permittivity": 10.7, "electronic_permittivity": 4.89, "ionic_permittivity": 5.81, "refractive_index": 2.21, "principal_refractive_indices": [1.768, 1.82, 2.867], "birefringence": 1.099, "reflectance_below_the_gap": 0.142, "electronic_polarisability_Å3_per_formula_unit": 25.3, "static_permittivity_tensor": [[7.48, 1.6, -2.86], [1.6, 9.83, -3.38], [-2.86, -3.38, 14.8]], "electronic_permittivity_tensor": [[3.64, 0.61, -1.39], [0.61, 3.97, -1.57], [-1.39, -1.57, 7.05]], "born_charges_e": [{"site": "Mg", "mean": 2.23, "tensor": [[2.43, -0.31, -0.21], [-0.06, 2.03, -0.07], [-0.22, 0.4, 2.24]]}, {"site": "Mo1", "mean": 3.19, "tensor": [[4.03, 0.18, 0.18], [0.39, 2.85, 0.69], [-0.26, 0.8, 2.7]]}, {"site": "Mo2", "mean": 5.41, "tensor": [[4.2, 0.07, -0.9], [0.8, 5.69, -0.36], [-1.2, -0.53, 6.35]]}, {"site": "P1", "mean": 3.81, "tensor": [[3.9, 0.69, 1.41], [-0.44, 4.52, 1.17], [-0.01, -0.03, 3.0]]}, {"site": "P2", "mean": 4.42, "tensor": [[4.09, -0.18, 0.35], [-0.38, 4.46, -0.58], [-0.1, -0.58, 4.71]]}, {"site": "O1", "mean": -2.02, "tensor": [[-1.31, -0.81, -0.52], [-0.57, -3.58, -1.5], [0.01, -0.48, -1.16]]}, {"site": "O2", "mean": -1.92, "tensor": [[-2.42, -0.32, -0.84], [-0.16, -1.36, -0.23], [-1.41, -0.66, -1.96]]}, {"site": "O3", "mean": -1.92, "tensor": [[-3.09, -1.03, -1.57], [-1.02, -1.5, -0.81], [-0.35, -0.14, -1.16]]}, {"site": "O4", "mean": -2.01, "tensor": [[-1.64, -0.13, -0.18], [-0.1, -2.63, -0.74], [-0.17, -1.09, -1.77]]}, {"site": "O5", "mean": -2.14, "tensor": [[-1.33, 0.59, -0.41], [1.02, -3.0, 1.28], [-0.9, 1.92, -2.09]]}, {"site": "O6", "mean": -1.93, "tensor": [[-2.4, 0.41, 0.72], [-0.02, -1.42, -0.11], [1.21, -0.73, -1.95]]}, {"site": "O7", "mean": -0.1, "tensor": [[-0.69, 0.23, -0.47], [0.01, -0.28, -0.92], [0.05, -0.77, 0.69]]}, {"site": "O8", "mean": -3.64, "tensor": [[-2.24, -0.3, 2.25], [-0.81, -1.91, 2.16], [2.85, 1.45, -6.78]]}, {"site": "O9", "mean": -1.66, "tensor": [[-2.07, 0.29, 0.66], [0.83, -1.63, -0.59], [0.44, 0.02, -1.29]]}, {"site": "O10", "mean": -1.74, "tensor": [[-1.45, 0.63, -0.45], [0.52, -2.24, 0.61], [0.07, 0.43, -1.53]]}], "infrared_active_frequencies_cm-1": [98, 109, 130, 147, 173, 184, 202, 218, 241, 250, 263, 269, 288, 301, 308, 321, 338, 341, 351, 379, 390, 421, 429, 468, 482, 545, 555, 576, 584, 594, 607, 617, 650, 725, 914, 962, 995, 1004, 1028, 1053, 1061, 1125], "permittivity_that_each_adds": [0.2, 0.13, 0.07, 0.08, 0.16, 0.06, 0.05, 0.29, 0.03, 0.27, 0.18, 0.0, 0.02, 0.23, 0.26, 0.14, 0.29, 0.39, 0.09, 0.07, 0.25, 0.02, 0.06, 0.02, 0.14, 0.13, 0.85, 0.38, 0.07, 0.04, 0.02, 0.05, 0.02, 0.0, 0.1, 0.15, 0.13, 0.03, 0.03, 0.07, 0.17, 0.07], "other_optical_frequencies_cm-1": [], "highest_polar_longitudinal_frequency_cm-1": 1209}, "structure": {"cell": {"a": 5.309, "b": 5.491, "c": 7.296, "alpha": 108.14, "beta": 107.54, "gamma": 96.33}, "sites": [["Mg", "1a", 0, 0, 0], ["Mo", "1a", 0.7391, 0.3769, 0.7316], ["Mo", "1a", 0.7425, 0.4091, 0.2429], ["P", "1a", 0.072, 0.0204, 0.4823], ["P", "1a", 0.419, 0.7615, 0.9899], ["O", "1a", 0.0515, 0.725, 0.3742], ["O", "1a", 0.118, 0.6612, 0.8507], ["O", "1a", 0.3581, 0.1517, 0.6306], ["O", "1a", 0.4219, 0.0565, 0.0945], ["O", "1a", 0.4834, 0.6181, 0.1412], ["O", "1a", 0.6244, 0.7365, 0.8784], ["O", "1a", 0.6802, 0.4415, 0.4735], ["O", "1a", 0.8385, 0.3016, 1.0019], ["O", "1a", 0.8817, 0.0517, 0.6061], ["O", "1a", 0.9902, 0.1339, 0.3049]], "relaxed_in": "r²SCAN+U (U = 2.7 eV on Mo)", "starting_structure": "a calculated one from the Materials Project"}, "ground_state": {"method": "r²SCAN+U", "program": "dft", "energy_above_hull_meV_per_atom": 38, "magnetic_order": "antiferromagnetic"}, "notes_on_the_results": {"notes": ["Those differ slightly, which adds to the error of any difference between the runs, and can by itself fail a check.", "Perturbation theory here doesn't take r²SCAN with spin, so the electronic permittivity is HSE06's, on the same structure. The field's k-mesh was a little too coarse. So HSE06's response is corrected by half of the change that PBEsol+U shows from that mesh to a converged one, since HSE06's electronic permittivity changed by about that share in our tests. Uncorrected, the mean electronic permittivity is 4.84.", "Of the 5.81 that the ions add to the mean permittivity, 0.85 comes from the vibration at 555 cm⁻¹ (kinetic energy 82% O). The lowest vibration that adds 0.1 or more is at 98 cm⁻¹ (80% O), and adds 0.20. The polar vibrations' mean frequency, weighted by what each adds and taken over inverse squares, is 264 cm⁻¹.", "The lowest optical vibration's kinetic energy is 80% O, and the highest one's 71% O and 28% P.", "Where the gap without exact exchange is narrow or closed, as it is here, HSE06's electronic permittivity can be far off.", "For comparison, the crystal was relaxed again and calculated wholly in PBEsol, with a U of 4.38 eV on Mo. Its volume there is 0.4% larger. Its gap on the k-mesh is then 1.54 eV. That gives a mean electronic permittivity of 4.78 and a static one of 9.95, with the lowest vibration at 89 cm⁻¹. That relaxation, and any run in PBEsol with phonons or Berry phases, count in this record's times, but not in its values.", "The remaining notes are on the crystal's structure and ground state.", "Started from a learned potential's guess instead, DFT relaxes the crystal into another form, with space group P1 and 12.37 Å³ per atom, which is 6 meV per atom lower, and which the energy above the hull doesn't count."]}, "run_times": {"this_property": ["r²SCAN+U finite-difference Γ-point phonons with their ground state (30 atoms, 64 k-points, spin-polarised): 73 min on 16 vCPUs (Intel Xeon).", "r²SCAN+U single point with Berry-phase polarisation, 91 runs (30 atoms, 5×5×5 k-mesh, spin-polarised): 51 s to 3.8 min each on 16 vCPUs, summing to 2.8 h.", "HSE06 single point (30 atoms, 3×3×3 k-mesh, spin-polarised): 9.2 min on 16 vCPUs (Intel Xeon).", "HSE06 DFPT permittivity and Born charges with their ground state (30 atoms, 3×3×3 k-mesh, spin-polarised): 76 min on 32 vCPUs (Intel Xeon).", "PBEsol+U single point, 4 runs (30 atoms, spin-polarised): from 19 s (36 k-points) to 81 s (120 k-points) on 16 vCPUs, summing to 2.6 min.", "PBEsol+U search for the lowest filling of the orbitals (30 atoms, 8 k-points, spin-polarised, light settings): 46 s on 4 vCPUs (Intel Xeon).", "PBEsol+U single point with band energies, 4 runs (30 atoms, 120 k-points, spin-polarised): from 50 s (bands at 24 k-points) to 2.7 min (bands at 131 k-points) on 16 vCPUs (Intel Xeon), summing to 6.2 min.", "PBEsol+U DFPT permittivity and Born charges with their ground state (30 atoms, 3×3×3 k-mesh, spin-polarised): 5.0 min on 16 vCPUs (Intel Xeon).", "PBEsol+U DFPT permittivity and Born charges with their ground state (30 atoms, 64 k-points, 216-point k-mesh for the density and further k-points of its own for the field's response, spin-polarised): 11 min on 32 vCPUs (Intel Xeon).", "PBEsol+U relaxation (30 atoms, 36 k-points, spin-polarised, 8 steps): 48 s on 16 vCPUs (Intel Xeon).", "PBEsol+U DFPT Γ-point phonons, permittivity and Born charges with their ground state (30 atoms, 64 k-points, further k-points of its own for the field's response, spin-polarised): 19 min on 16 vCPUs (Intel Xeon).", "Together these used 121 vCPU-hours."]}}